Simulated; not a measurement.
{"formula": "SrCa5Se6", "space_group": "C2/m", "property": "spin–orbit splittings at the band edges", "method": {"name": "r²SCAN with spin–orbit coupling", "program": "dft", "known_error": "In our tests on 11 semiconductors with no atom heavier than tellurium, r²SCAN's split-off energies were typically 5% under the measured ones (in Carrier and Wei, arXiv:cond-mat/0403409), while its gaps are usually too narrow, and its spin splittings have had only one test against measurement (Sakano et al., arXiv:1205.3005)."}, "notes": ["The bands, and so the gap, were made self-consistent with spin–orbit coupling, with no atom moved.", "The crystal has an inversion, which with time reversal keeps every level twofold, so no band's spins are split.", "Coordinates of k are in the reciprocal axes of the conventional cell.", "The remaining notes are on the crystal's structure and ground state.", "The gap in r²SCAN+rVV10 is typically 20 to 30% too narrow, by our tests."], "structure": {"cell": {"a": 7.308, "b": 12.658, "c": 7.307, "beta": 109.48}, "sites": [["Sr", "2a", 0, 0, 0], ["Ca", "2d", 0, 0.5, 0.5], ["Ca", "4g", 0, 0.333, 0], ["Ca", "4h", 0, 0.1658, 0.5], ["Se", "4i", 0.256, 0, 0.7452], ["Se", "8j", 0.2447, 0.3295, 0.7458]], "relaxed_in": "r²SCAN+rVV10", "starting_structure": "a calculated one from the Alexandria database"}, "values": {"r²SCAN_gap_without_the_coupling_eV": 2.51, "r²SCAN_gap_with_the_coupling_eV": 2.38, "valence_top_at": "Γ", "conduction_bottom_at": "zone-boundary point k = (0, 1, 0)", "valence_split_off_energy_eV": 0.4, "valence_spin_splitting_meV": 0, "valence_spin_splitting_coefficient_α_eV_Å": 0, "conduction_spin_splitting_meV": 0, "conduction_spin_splitting_coefficient_α_eV_Å": 0}, "ground_state": {"method": "r²SCAN+rVV10", "program": "dft", "energy_above_hull_meV_per_atom": 8, "magnetic_order": "none"}, "notes_on_the_results": {"notes": ["Without the coupling, the valence edge at Γ has three levels within 2.2 meV. With it, the second pair of levels there lies 1.3 meV lower than the first, and the third 402 meV lower. That fits one threefold level which the crystal field has split, with a split-off energy of 401 meV, though the levels' orbitals weren't examined.", "Without the coupling, the conduction edge isn't a threefold level that lies clear of the other bands, so it gets no split-off energy."]}, "run_times": {"this_property": ["r²SCAN single point, 2 runs (12 atoms): 13 s (36 k-points) and 22 s (5×5×5 k-mesh) on 4 vCPUs (AMD EPYC).", "r²SCAN single point with band energies (12 atoms, 36 k-points, bands at 84 k-points): 15 s on 16 vCPUs (AMD EPYC).", "r²SCAN single point with band energies, 2 runs (12 atoms, 36 k-points): 18 s (bands at 30 k-points) and 23 s (bands at 34 k-points) on 4 vCPUs (AMD EPYC).", "r²SCAN+SOC single point with band energies (12 atoms, 36 k-points, with a search for the band edges over many further k-points): 21 s on 16 vCPUs (AMD EPYC).", "Together these used 15 vCPU-minutes."]}}